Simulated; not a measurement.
{"formula": "SrCaCr2O8", "space_group": "I-4m2", "property": "lattice thermal conductivity", "of": {"temperature_K": 600}, "method": {"name": "the phonons' Boltzmann equation with three-phonon, four-phonon and isotope scattering, and wave-like tunnelling between branches, on forces from r²SCAN", "program": "The DFT code, phono3py 4.13 and FourPhonon 1.3, with our own scripts for the force constants", "known_error": "In our tests near 300 K, some in PBEsol, crystals that were too anharmonic for this method or had imaginary modes came out at 0.3 to 4 times the measured value."}, "notes": ["Sr and Ca are ordered here on sites with like surroundings, over which a real sample may mix them at random. The conductivity is the ordered model's. Scattering by disorder is left out, so the disordered alloy's may be several times lower, above all where it mixes unlike masses.", "An element's sites are numbered in the order in which the structure lists them.", "Wavevectors q are in the reciprocal axes of the conventional cell.", "The remaining notes are on the crystal's structure and ground state.", "In a chromate or an alkali metal's vanadate, the gap in r²SCAN can be too wide, as four were by 15 to 23% in our tests."], "caution": "Some of these results are doubtful; see the notes after them.", "structure": {"cell": {"a": 7.393, "c": 6.391}, "sites": [["Sr", "2a", 0, 0, 0], ["Ca", "2c", 0, 0.5, 0.25], ["Cr", "2b", 0, 0, 0.5], ["Cr", "2d", 0, 0.5, 0.75], ["O", "8i", 0.1786, 0, 0.653], ["O", "8i", 0.3262, 0, 0.0911]], "relaxed_in": "r²SCAN", "starting_structure": "a calculated one from the Alexandria database"}, "values": {"conductivity_W_per_m_K": null}, "ground_state": {"method": "r²SCAN", "program": "dft", "energy_above_hull_meV_per_atom": 16, "magnetic_order": "none"}, "notes_on_the_results": {"notes": ["The conductivity isn't settled, since the calculation gives its phonons a mean width of 14.4% of their frequencies, which is too wide for the method, whose limit is 8%. That width may be the method's error, since the crystal has stiff bonds, with phonons up to 1019 cm⁻¹, and where such bonds swing, as in a molecular ion, this method can overstate four-phonon scattering. Without four-phonon scattering, whose calculated rates are unsure once they are so high, the mean width would be 4.8%. The fitted force constants give no imaginary phonon.", "The solution itself came to 1.28 W/(m K), as a mean over directions. That and the figures below may be far off, and count as no values. In our tests, crystals that were too anharmonic mostly came out at 0.4 to 0.9 times their measured conductivities, but CuI at 4 times. The force constants were fitted to the forces in 118 randomly displaced supercells, with Born charges found by perturbation theory with r²SCAN.", "By direction, the solution came to 1.09 W/(m K) in the plane of a and b, and 1.66 along c.", "The heat capacity is 2.56 MJ/(m³ K). In displacements as large as classical thermal motion's, the cubic forces are 20% of the harmonic ones. The strongest bonds set that figure, which says little of a loosely held atom. Over all the modes, most of which carry little heat, the phonons' widths are on average 14.4% of their frequencies, and would be 4.8% without four-phonon scattering. Four-phonon collisions make 38% of the scattering of those that carry the heat.", "Half of the heat is carried by phonons below 59 cm⁻¹, and nine tenths below 167, in a spectrum that reaches 1019 and whose widest gap runs from 486 to 895. Half is carried by free paths of over 6.1 nm, in modes that hold 0.73% of the heat capacity. Half is carried by phonons that are faster than 3.0 km/s, and half by those that live longer than 1.7 ps. These medians follow whichever modes still carry the heat, so more scattering can raise them.", "By frequency, in steps of 50 cm⁻¹ from zero, the shares of the heat are 38, 37, 12, 5, 2, 1 and 0%, with 5% above 350. By branch, counted from the lowest at each wavevector, the first 6 carry 26, 27, 4, 18, 2 and 3%, and the other 30 together 20%.", "These are the 8 modes with the largest shares of the heat on this mesh of 686 wavevectors, each with its number of equivalent wavevectors, its frequency, speed and lifetime, and their joint share: branch 2 at q = (1/7, 0, 0), ×4, 19 cm⁻¹, 2.9 km/s, 24 ps, 6.6%; branch 4 at q = (1/7, 0, 1/7), ×8, 61 cm⁻¹, 6.3 km/s, 2.6 ps, 6.2%; branch 4 at q = (1/7, 1/7, 1/7), ×8, 67 cm⁻¹, 6.0 km/s, 2.8 ps, 5.1%; branch 2 at q = (1/7, 0, 1/7), ×8, 39 cm⁻¹, 4.0 km/s, 3.3 ps, 3.1%; branch 1 at q = (2/7, 1/7, 1/7), ×16, 43 cm⁻¹, 4.0 km/s, 2.1 ps, 2.9%; branch 4 at q = (0, 0, 1/7), ×2, 54 cm⁻¹, 7.1 km/s, 3.0 ps, 2.9%; branch 1 at q = (1/7, 0, 1/7), ×8, 23 cm⁻¹, 2.7 km/s, 5.4 ps, 2.4%; branch 1 at q = (1/7, 1/7, 0), ×4, 27 cm⁻¹, 2.8 km/s, 7.9 ps, 1.7%. The modes nearest Γ also stand for the longer waves that the mesh misses, so their shares, and those of the lowest frequencies, depend on the mesh. The four-phonon rates are sampled at random, so the lifetime and share of a mode that is scattered mostly that way can be far off.", "It would be 83% higher without four-phonon scattering, the same with one isotope of each element, and the same by relaxation times. The rise without four-phonon scattering is more than those collisions' share suggests, partly since it rests on modes with little other scattering, which are sampled coarsely. Tunnelling between modes gives 41% of it, or 0.52 W/(m K), which is left out of the shares of the heat above. Our own correction for the longest sound waves, which phono3py's mesh samples poorly, gives 8% of the conductivity. In grains of 100 nm, whose walls scatter every phonon, it is 1.20 W/(m K), or 94% as much. That includes 0.52 W/(m K) of tunnelling, which was calculated again with the walls' scattering added to the modes' widths. Of the heat in those grains, tunnelling aside, half is carried below 61 cm⁻¹ and nine tenths below 187, and the lowest three branches carry 55%. With tunnelling, the conductivity within such a grain is 1.02 W/(m K) along a, 1.02 along b and 1.56 along c. Tunnelling isn't calculated again for the mean values without four-phonon scattering and with one isotope of each element, but is held at 0.52 W/(m K).", "By the fitted force constants, the lowest optical mode at Γ is 49 cm⁻¹, moving the atoms mostly perpendicular to c, with 100% of its kinetic energy on O (70% on O2 and 30% on O1); and the lowest mode of the waves that double the cell, at the zone-boundary point q = (0, 0, 1), is 35 cm⁻¹, moving the atoms mostly perpendicular to c, with 33% of its kinetic energy on O (20% on O2 and 13% on O1), 30% on Sr, 27% on Cr (17% on Cr2 and 10% on Cr1) and 10% on Ca. Under 40 cm⁻¹ the fit can be off by tens of cm⁻¹, and can hide a weak instability. A mode can be low because its atoms are heavy, so these shares needn't show which atom is held most loosely.", "At 600 K its phonons are strongly damped. Heat then also shifts their frequencies, which is left out, and can change the value by a third or more. The widths and the four-phonon share may be too high, and the conductivity too low, since the crystal has stiff bonds, with phonons up to 1019 cm⁻¹, and where such bonds swing, as in a molecular ion, this method can overstate four-phonon scattering.", "A separate calculation of its harmonic spectrum, by frozen waves, found no imaginary mode at its own wavevectors."]}, "run_times": {"this_property": ["Drawing of randomly displaced supercells: 2 s on 4 vCPUs (Intel Xeon).", "r²SCAN single point, 104 runs: from 8 s (36 atoms, 4 k-points) to 26 s (48 atoms, 2×2×2 k-mesh) on 4 vCPUs (AMD EPYC), summing to 30 min.", "r²SCAN single point, 18 runs (60 atoms): from 9 s to 14 s (both of those: 2×2×2 k-mesh) on 16 vCPUs (AMD EPYC), summing to 3.6 min.", "r²SCAN DFPT permittivity and Born charges with their ground state (12 atoms, 5×5×5 k-mesh, further k-points of its own for the field's response): 11 s on 16 vCPUs (AMD EPYC).", "phono3py and FourPhonon, phonon Boltzmann transport with three-phonon scattering and randomly sampled four-phonon processes, after a fit of force constants to given forces (12 atoms, 686 three-phonon q-points): 4.0 min on 16 vCPUs (AMD EPYC).", "Together these used 4.1 vCPU-hours."]}}